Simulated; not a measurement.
{"formula": "Rb3AsCl6", "space_group": "P2_1/c", "property": "spin–orbit splittings at the band edges", "method": {"name": "r²SCAN with spin–orbit coupling", "program": "dft", "known_error": "In our tests on 11 semiconductors with no atom heavier than tellurium, r²SCAN's split-off energies were typically 5% under the measured ones (in Carrier and Wei, arXiv:cond-mat/0403409), while its gaps are usually too narrow, and its spin splittings have had only one test against measurement (Sakano et al., arXiv:1205.3005)."}, "notes": ["The bands, and so the gap, were made self-consistent with spin–orbit coupling, with no atom moved.", "The crystal has an inversion, which with time reversal keeps every level twofold, so no band's spins are split.", "Coordinates of k are in the reciprocal axes of the conventional cell.", "The remaining notes are on the crystal's structure and ground state.", "The gap of a halide in r²SCAN+rVV10 is typically 25 to 35% too narrow, by our tests."], "caution": "The crystal's structure or ground state is in some doubt; see the notes after the results.", "structure": {"cell": {"a": 7.333, "b": 7.978, "c": 13.042, "beta": 124.62}, "sites": [["Rb", "2a", 0, 0, 0], ["Rb", "4e", 0.2828, 0.081, 0.7524], ["As", "2d", 0.5, 0, 0.5], ["Cl", "4e", 0.1734, 0.034, 0.2802], ["Cl", "4e", 0.2645, 0.6627, 0.0479], ["Cl", "4e", 0.4034, 0.2292, 0.0578]], "relaxed_in": "r²SCAN+rVV10", "starting_structure": "a calculated one from the Alexandria database"}, "values": {"r²SCAN_gap_without_the_coupling_eV": 3.82, "r²SCAN_gap_with_the_coupling_eV": 3.74, "valence_top_at": "zone-boundary point k = (0, 0.5, 0.5)", "conduction_bottom_at": "zone-boundary point k = (0.5, 0, −1)", "valence_spin_splitting_meV": 0, "valence_spin_splitting_coefficient_α_eV_Å": 0, "conduction_spin_splitting_meV": 0, "conduction_spin_splitting_coefficient_α_eV_Å": 0}, "ground_state": {"method": "r²SCAN+rVV10", "program": "dft", "energy_above_hull_meV_per_atom": 40, "magnetic_order": "none"}, "notes_on_the_results": {"notes": ["Without the coupling, neither edge is a threefold level that lies clear of the other bands, so no split-off energy is given.", "The remaining notes are on the crystal's structure and ground state.", "Learned potentials relaxed some other structures of this formula and put them higher, and DFT didn't calculate them, so one may still be lower."]}, "run_times": {"this_property": ["r²SCAN single point (20 atoms, 24 k-points): 21 s on 4 vCPUs (Intel Xeon).", "r²SCAN single point (20 atoms, 72 k-points): 20 s on 16 vCPUs (Intel Xeon).", "r²SCAN single point with band energies, 2 runs (20 atoms, 24 k-points): 17 s (bands at 34 k-points) and 20 s (bands at 70 k-points) on 16 vCPUs (Intel Xeon).", "r²SCAN+SOC single point with band energies (20 atoms, 24 k-points, with a search for the band edges over many further k-points): 50 s on 16 vCPUs (Intel Xeon).", "Together these used 30 vCPU-minutes."]}}